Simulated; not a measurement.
{"material": "amorphous SiO₂/largely crystalline HfO₂ with an oxide layer of 50% Ga and 50% Sc, at 3.6×10¹⁴ cations/cm²", "family": "thinner and thicker dipole layers between amorphous silica and largely crystalline hafnia", "design": {"dopant": "Sc", "codopant": "Ga", "share": 50, "cations": 4}, "added_cations_1e14_per_cm2": {"Ga": 1.81, "Sc": 1.81}, "method": "Learned potentials made this structure. NEP89 quenched the two films, and PET-MAD relaxed them, and then, with every mass set to 25 u, melted the middle of the stack at 5000 K, held it at 3200 K for 4.5 ps, cooled it to 1400 K in 9 ps and then to 100 K, and relaxed it. r²SCAN at 500 eV (PAW, Γ point, dipole correction) then relaxed it for up to 12 steps, towards 0.12 eV/Å. Atoms tagged 0 stayed where the potentials put them, and those tagged 2 moved as one body. The undoped stacks' and crystalline oxides' values were calculated beforehand in the DFT code, with the same PAW files. A threshold shift is the vacuum step of a blank, which is the same stack with a layer of HfO₂, less this stack's. The blank's layer has as many cations as this one. What HSE06 adds to the blank is taken from a blank with eight. No cell was tested for whether bonds still join the silica to the hafnia.", "check_against_measurements": "At this dose the method failed its check. With La, Al and Y, mean shifts from the blank were 0.165 V off, where predicting no shift gives 0.166, though the three came out in the measured order. From the stack with no layer, which wasn't the check's zero, they were 0.05 V off. The measured values were interpolated or scaled from other doses, and the other elements and quantities are unchecked at this one. No measured shift was compared for Ga. Measured with Sc alone, in other stacks: −0.05 V for a whole film of its oxide, with fixed charge taken out (Adachi et al., ECS Transactions 11(4), 157, 2007).", "limits": "There is no silicon channel, gate metal or fixed charge, and the layer was put at the interface by hand. The potentials have no explicit long-range electrostatics. PET-MAD's energies favour large dipoles more than r²SCAN's do, so it probably exaggerates differences between layers. The slab's free faces can set its gap. The melt's height is fixed by an assumed volume for each oxide, which the added thickness mostly repeats.", "note": "This is one small glass. Its step scatters from glass to glass by 0.6 to 1.2 V, depending on the layer, so only the mean of many is a prediction. A state's shares are as the DFT code divides it among the atoms, and another division would give other shares.", "zero_of_the_shifts": "The blank only adds HfO₂ to HfO₂, which should shift nothing, yet its vacuum step lies 0.21 ± 0.05 V from that of the stack with no layer, for an unknown cause. So the zero of these shifts is unsure by about that much, and those from the blank were mostly more negative than the measured ones. This layer's mean shift is negative from the blank and positive from the stack with no layer, so the calculation doesn't show which way it moves a threshold.", "threshold_shift_of_all_cells_V": {"mean": -0.055, "standard_error": 0.077, "cells": 127, "mean_from_the_stack_with_no_layer": 0.153}, "r2SCAN": {"vacuum_step_hafnia_less_silica_eV": -1.344, "slab_gap_eV": 4.121, "highest_filled_state_shares": {"Si": 0.02, "O": 0.95, "Hf": 0.02, "Sc": 0.0, "Ga": 0.01}, "lowest_empty_state_shares": {"Si": 0.0, "O": 0.37, "Hf": 0.63, "Sc": 0.0, "Ga": 0.0}, "threshold_shift_V": -0.476, "largest_force_left_eV_per_angstrom": 0.056, "dopants": {"Ga": {"effective_coordination_number": 3.63, "oxygen_bond_angstrom": 1.835, "share_of_its_oxygens_on_Si": 0.5, "share_of_its_oxygens_on_Hf": 0.62}, "Sc": {"effective_coordination_number": 5.68, "oxygen_bond_angstrom": 2.151, "share_of_its_oxygens_on_Si": 0.64, "share_of_its_oxygens_on_Hf": 0.64}}, "Si_O_Si_bridges": 41, "oxygens_on_one_Si": 14, "O_O_bonds": 0}, "structure_from_the_learned_potentials": {"cell_angstrom": [10.5, 10.5, 28.0], "elements": "Si Si Si O O O O O Si O O O O O O O O O Si O Si O O O Si O O O O O Si O Si O O Si Si O Si Si Si O O O Si O O O Si O O Si O Si Si O O O O O O O O Si O O O Si Si O Si Si Hf O O Hf Hf O Hf O O O O O O Hf O Hf O Hf Hf O O Hf Hf O O O O Hf O O Hf O O O O Hf Hf Hf O Hf O O O O O Hf O O O O O Hf O Hf Hf O Hf O O O Hf O Hf O O O O O Hf O O O O O Sc O O O Ga Sc O Ga", "tags": "1010001100100101101101001010101101011000111101100110110100011001010110001221222122211212222212121222111211211122111121211121212211112222212111211111111111", "positions_angstrom": [[6.163, 7.843, 11.603], [5.356, 6.507, 6.1], [5.501, 1.688, 9.434], [4.18, 5.397, 5.939], [1.628, 4.806, 5.867], [1.114, 8.47, 8.034], [4.917, 8.05, 12.648], [2.609, 2.445, 12.102], [8.049, 5.33, 6.312], [6.78, 2.412, 8.765], [9.687, 1.989, 15.895], [6.089, 2.103, 6.248], [2.906, 4.525, 8.163], [1.703, 0.156, 13.282], [0.042, 10.028, 6.235], [8.775, 3.973, 12.301], [7.719, 3.953, 14.544], [6.75, 5.894, 5.506], [2.747, 5.621, 9.373], [1.378, 6.133, 10.052], [1.043, 8.726, 6.442], [5.55, 7.904, 10.064], [2.514, 9.02, 5.882], [9.442, 9.755, 8.568], [0.781, 2.05, 9.618], [4.476, 9.098, 7.786], [7.147, 6.664, 12.002], [7.927, 3.803, 6.82], [8.633, 7.81, 14.324], [8.487, 1.21, 7.017], [9.606, 4.478, 11.047], [0.745, 0.927, 10.809], [0.017, 8.71, 9.192], [10.062, 5.976, 11.695], [3.513, 2.834, 6.226], [1.266, 1.331, 12.307], [9.817, 2.507, 17.434], [0.571, 7.324, 5.781], [4.574, 1.642, 6.599], [4.758, 7.742, 8.62], [4.863, 9.255, 13.76], [0.068, 3.344, 10.328], [5.959, 0.428, 10.333], [7.309, 1.376, 12.555], [0.358, 5.767, 6.22], [2.34, 2.466, 9.534], [0.684, 8.591, 10.688], [5.62, 6.753, 7.682], [9.351, 6.058, 8.746], [3.346, 4.732, 10.626], [8.786, 4.941, 9.734], [4.083, 9.208, 6.205], [4.777, 2.637, 10.52], [1.415, 6.092, 13.907], [9.804, 0.37, 7.439], [9.508, 7.463, 9.442], [4.896, 7.964, 5.481], [0.142, 5.61, 7.841], [4.504, 1.344, 8.204], [7.085, 9.303, 11.97], [2.608, 6.458, 14.917], [0.369, 1.413, 8.144], [4.37, 0.25, 5.781], [3.258, 3.11, 10.697], [9.456, 5.36, 5.485], [1.57, 7.173, 12.66], [3.315, 7.041, 8.786], [0.782, 7.035, 11.275], [6.31, 0.334, 11.915], [8.207, 6.273, 7.632], [3.06, 4.377, 6.54], [7.349, 2.369, 7.228], [6.687, 7.869, 16.219], [9.902, 5.212, 22.463], [6.405, 8.019, 22.518], [8.162, 10.122, 18.321], [1.155, 9.17, 22.087], [9.904, 10.462, 22.464], [8.152, 3.919, 22.092], [3.16, 4.225, 17.689], [1.154, 7.7, 20.697], [1.152, 5.176, 20.505], [2.902, 5.212, 22.459], [4.985, 0.125, 12.86], [9.969, 9.112, 18.483], [2.904, 1.336, 20.989], [0.184, 2.117, 13.215], [8.156, 9.169, 22.092], [6.4, 2.769, 22.519], [6.403, 1.333, 20.994], [1.153, 3.92, 22.087], [8.151, 2.448, 20.705], [6.41, 6.405, 18.944], [2.904, 6.586, 20.989], [8.046, 5.294, 18.341], [4.662, 10.425, 20.506], [6.22, 9.144, 17.824], [2.904, 8.022, 22.514], [4.659, 5.176, 20.507], [4.654, 3.92, 22.089], [0.72, 3.364, 17.726], [2.868, 6.434, 18.934], [1.234, 10.039, 18.432], [8.154, 7.699, 20.703], [8.356, 9.2, 16.5], [8.246, 6.632, 16.833], [8.153, 5.173, 20.509], [2.821, 7.933, 16.197], [9.924, 7.716, 16.038], [2.718, 2.3, 17.122], [4.656, 7.7, 20.701], [9.901, 1.334, 20.992], [2.841, 1.128, 18.919], [1.071, 6.858, 17.042], [0.876, 9.095, 15.675], [4.664, 7.059, 16.815], [8.153, 10.424, 20.509], [6.0, 4.493, 15.266], [6.403, 5.21, 22.466], [9.214, 0.211, 14.105], [6.456, 6.331, 14.791], [9.635, 1.246, 18.561], [1.152, 10.425, 20.505], [0.591, 0.632, 14.952], [9.907, 8.021, 22.515], [4.765, 0.036, 18.317], [4.657, 9.17, 22.09], [1.151, 2.449, 20.698], [1.262, 5.322, 18.329], [4.429, 1.329, 16.898], [6.524, 0.947, 18.877], [9.893, 5.965, 18.889], [6.405, 6.583, 20.993], [4.654, 2.45, 20.7], [9.903, 6.585, 20.991], [6.404, 10.46, 22.468], [2.905, 10.462, 22.458], [6.07, 4.528, 17.26], [2.902, 2.772, 22.513], [3.744, 9.121, 14.886], [4.636, 5.611, 18.266], [1.252, 0.804, 16.942], [9.904, 2.771, 22.516], [4.472, 3.763, 14.34], [10.434, 6.22, 14.622], [8.618, 3.529, 17.771], [8.278, 5.885, 13.495], [2.976, 9.166, 17.924], [2.123, 2.255, 15.173], [1.623, 4.617, 13.322], [8.019, 9.432, 13.798], [8.694, 2.358, 13.653], [6.301, 9.23, 14.643], [2.784, 3.394, 13.906]]}, "structure_after_r2SCAN": {"cell_angstrom": [10.5, 10.5, 28.0], "elements": "Si Si Si O O O O O Si O O O O O O O O O Si O Si O O O Si O O O O O Si O Si O O Si Si O Si Si Si O O O Si O O O Si O O Si O Si Si O O O O O O O O Si O O O Si Si O Si Si Hf O O Hf Hf O Hf O O O O O O Hf O Hf O Hf Hf O O Hf Hf O O O O Hf O O Hf O O O O Hf Hf Hf O Hf O O O O O Hf O O O O O Hf O Hf Hf O Hf O O O Hf O Hf O O O O O Hf O O O O O Sc O O O Ga Sc O Ga", "tags": "1010001100100101101101001010101101011000111101100110110100011001010110001221222122211212222212121222111211211122111121211121212211112222212111211111111111", "positions_angstrom": [[6.167, 7.712, 11.534], [5.356, 6.507, 6.1], [5.522, 1.649, 9.422], [4.18, 5.397, 5.939], [1.628, 4.806, 5.867], [1.114, 8.47, 8.034], [4.884, 7.85, 12.542], [2.607, 2.334, 12.0], [8.049, 5.33, 6.312], [6.78, 2.412, 8.765], [9.628, 1.822, 15.64], [6.089, 2.103, 6.248], [2.906, 4.525, 8.163], [1.739, -0.008, 13.113], [0.042, 10.028, 6.235], [8.797, 3.856, 12.211], [7.679, 3.77, 14.398], [6.75, 5.894, 5.506], [2.77, 5.61, 9.379], [1.403, 6.104, 10.071], [1.043, 8.726, 6.442], [5.568, 7.889, 10.02], [2.514, 9.02, 5.882], [9.442, 9.755, 8.568], [0.834, 2.035, 9.568], [4.476, 9.098, 7.786], [7.14, 6.514, 11.872], [7.927, 3.803, 6.82], [8.579, 7.637, 14.171], [8.487, 1.21, 7.017], [9.634, 4.417, 10.99], [0.8, 0.836, 10.669], [0.017, 8.71, 9.192], [10.034, 5.923, 11.644], [3.513, 2.834, 6.226], [1.306, 1.192, 12.17], [9.734, 2.313, 17.186], [0.571, 7.324, 5.781], [4.574, 1.642, 6.599], [4.758, 7.742, 8.62], [4.776, 9.081, 13.608], [0.125, 3.312, 10.286], [5.986, 0.352, 10.256], [7.219, 1.237, 12.545], [0.358, 5.767, 6.22], [2.386, 2.451, 9.461], [0.683, 8.556, 10.688], [5.62, 6.753, 7.682], [9.351, 6.058, 8.746], [3.382, 4.692, 10.608], [8.809, 4.891, 9.688], [4.083, 9.208, 6.205], [4.803, 2.577, 10.523], [1.295, 5.901, 13.824], [9.804, 0.37, 7.439], [9.503, 7.461, 9.44], [4.896, 7.964, 5.481], [0.142, 5.61, 7.841], [4.504, 1.344, 8.204], [7.046, 9.17, 11.914], [2.52, 6.13, 14.847], [0.369, 1.413, 8.144], [4.37, 0.25, 5.781], [3.288, 3.07, 10.647], [9.456, 5.36, 5.485], [1.487, 7.096, 12.689], [3.315, 7.041, 8.786], [0.757, 7.0, 11.268], [6.269, 0.193, 11.844], [8.207, 6.273, 7.632], [3.06, 4.377, 6.54], [7.349, 2.369, 7.228], [6.563, 7.644, 16.031], [9.806, 4.982, 22.195], [6.309, 7.789, 22.25], [8.033, 9.942, 18.06], [1.06, 8.94, 21.819], [9.808, 10.232, 22.196], [8.057, 3.69, 21.824], [3.075, 4.004, 17.481], [1.058, 7.47, 20.429], [1.056, 4.946, 20.237], [2.807, 4.983, 22.19], [4.896, -0.058, 12.705], [9.868, 8.882, 18.128], [2.808, 1.107, 20.72], [0.18, 1.934, 13.053], [8.06, 8.939, 21.824], [6.305, 2.54, 22.251], [6.307, 1.103, 20.726], [1.057, 3.69, 21.819], [8.055, 2.219, 20.437], [6.321, 6.192, 18.685], [2.809, 6.357, 20.721], [7.952, 5.075, 18.092], [4.566, 10.196, 20.238], [6.135, 8.937, 17.64], [2.809, 7.793, 22.246], [4.563, 4.947, 20.239], [4.558, 3.69, 21.821], [0.63, 3.16, 17.488], [2.785, 6.223, 18.671], [1.146, 9.809, 18.164], [8.058, 7.47, 20.435], [8.217, 9.082, 16.225], [8.153, 6.488, 16.658], [8.057, 4.943, 20.24], [2.732, 7.712, 16.003], [9.826, 7.591, 15.922], [2.646, 2.095, 16.902], [4.56, 7.471, 20.432], [9.806, 1.104, 20.723], [2.759, 0.904, 18.665], [0.98, 6.718, 16.882], [0.832, 8.899, 15.483], [4.592, 6.866, 16.602], [8.057, 10.194, 20.241], [5.94, 4.288, 15.041], [6.307, 4.98, 22.198], [9.224, 0.009, 13.888], [6.396, 6.131, 14.602], [9.551, 1.04, 18.297], [1.056, 10.196, 20.237], [0.563, 0.428, 14.734], [9.811, 7.792, 22.247], [4.662, -0.18, 18.068], [4.562, 8.94, 21.821], [1.056, 2.219, 20.43], [1.175, 5.113, 18.076], [4.334, 1.094, 16.635], [6.423, 0.758, 18.61], [9.8, 5.739, 18.631], [6.309, 6.354, 20.724], [4.558, 2.221, 20.431], [9.807, 6.355, 20.722], [6.308, 10.23, 22.2], [2.809, 10.233, 22.189], [5.987, 4.316, 17.028], [2.806, 2.543, 22.245], [3.635, 8.914, 14.701], [4.549, 5.39, 18.031], [1.174, 0.61, 16.717], [9.808, 2.542, 22.248], [4.397, 3.618, 14.109], [10.33, 6.011, 14.557], [8.518, 3.312, 17.514], [8.245, 5.72, 13.374], [2.906, 8.954, 17.707], [2.058, 2.108, 14.982], [1.481, 4.468, 13.134], [7.957, 9.28, 13.752], [8.696, 2.202, 13.536], [6.196, 9.061, 14.514], [2.687, 3.299, 13.757]]}, "run_times": ["melt and quench of 2 cells with the learned potential PET-MAD, 64 runs (154 atoms): 1,962 to 5,348 s each on 4 vCPUs (AMD EPYC, Intel Xeon).", "r²SCAN relaxation, 128 runs (154 atoms): 89 to 797 s each on 16 vCPUs (AMD EPYC, Intel Xeon).", "HSE06 single point, 4 runs (154 atoms): 390 to 873 s each on 16 vCPUs (AMD EPYC, Intel Xeon)."]}